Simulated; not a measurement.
{"formula": "Ag3Sn2Si3P6", "space_group": "I-43m", "property": "effective masses", "method": {"name": "r²SCAN without spin–orbit coupling or phonons, as the bare bands' conductivity masses, averaged over each edge's carriers at 300 K", "program": "The DFT code and BoltzTraP2 26.3.1", "known_error": "In our tests against HSE06 with spin–orbit coupling, r²SCAN's mean masses were 8% off for the electrons of 12 semiconductors and 13% off for the holes of nine, which were mostly too light."}, "notes": ["The distance to the next band is the least at one k-point, among the states within 0.1 eV of the edge.", "Coordinates of k are in the reciprocal axes of the conventional cell."], "caution": "The crystal's structure or ground state is in some doubt; see the notes after the results.", "structure": {"cell": {"a": 10.407}, "sites": [["Ag", "12e", 0.1966, 0, 0], ["Sn", "8c", 0.2053, 0.2053, 0.2053], ["Si", "12d", 0.25, 0.5, 0], ["P", "24g", 0.1257, 0.1257, 0.6266]], "relaxed_in": "r²SCAN", "starting_structure": "a measured one from the Crystallography Open Database"}, "values": {"electron_mass_mₑ": 0.33, "electron_density_of_states_mass_mₑ": 0.98, "effective_density_of_conduction_states_at_300_K_per_cm3": 2.4e+19, "conduction_bottom_at": "near k = (0.71, 0, 0)", "distance_to_the_next_conduction_band_eV": 0.09, "hole_mass_mₑ": 0.72, "hole_density_of_states_mass_mₑ": 5.6, "effective_density_of_valence_states_at_300_K_per_cm3": 3.3e+20, "valence_top_at": "near k = (0.71, 0.24, 0.24)", "distance_to_the_next_valence_band_eV": 1.16}, "ground_state": {"method": "r²SCAN", "program": "dft", "energy_above_hull_meV_per_atom": 0, "magnetic_order": "none"}, "notes_on_the_results": {"notes": ["The remaining notes are on the crystal's structure and ground state.", "In r²SCAN, a gap as narrow as this crystal's is often half the real one, or less."]}, "run_times": {"this_property": ["r²SCAN single point with band energies, 6 runs (28 atoms, 4×4×4 k-mesh): from 13 s (bands at 10 k-points) to 2.2 min (bands at 320 k-points) on 16 vCPUs, summing to 7.8 min.", "r²SCAN single point with band energies (28 atoms, 4×4×4 k-mesh, bands at 2 k-points): 31 s on 4 vCPUs (AMD EPYC).", "BoltzTraP2, band interpolation and Boltzmann transport (28 atoms, 6 bands, 484 irreducible k-points): 6 s on 4 vCPUs (AMD EPYC).", "Together these used 2.1 vCPU-hours."]}}